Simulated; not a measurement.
{"material": "Fe(110) on Zr-ended CaZrO₃(010) (orthorhombic perovskite structure)", "family": "metal films on oxides and halides", "design": {"metal": "Fe(110)", "substrate": "CaZrO3(010):Zr"}, "interface": "Fe(110) on Zr-ended CaZrO₃(010) (orthorhombic perovskite structure)", "metal_structure": "bcc", "model": "A clean film on a clean face, at 0 K. It is strained to a common cell with at least six of its atoms to a layer, and never to a smaller one or a multiple of that, even where the two lattices match, so it usually meets the face at many different sites. The work of adhesion is the work to part them, or twice the metal's surface energy if that is less. The contact angle follows from it by the Young–Dupré equation.", "method": "r²SCAN+rVV10 with PAW at 450 eV, in the DFT code. The learned potential PET-MAD searched for the face's reconstruction and the film's placing, and DFT relaxed the lowest that it found, with the ceramic's lower half held and the film's outer layers rigid. There is no dipole correction. Each material's crystal and surface energy, and an insulator's band edges, were calculated once beforehand, and aren't among this design's timed runs.", "check_against_measurements": {"summary": "The work of adhesion was compared with published wetting, mostly read at second hand (Harding 1970, Ogino 1973, Li 1992, Gladkikh 2015, and others). Nearly all is of liquid drops, whose works were divided by 0.78, the median ratio of the liquids' measured tensions to the calculated surface energies. On 46 pairs, changes were 0.73 J/m² off, against 0.84 for predicting none, but changes of substrate alone were no better than predicting none, and Fe, Co and Ni on silica came out about 1 J/m² too low. So the least change is supported only for a change of metal. A single contact angle, fitted to all pairs, does better, at 0.60. Pairs that reacted in the laboratory were left out, though some are allowed here, such as Ti on MgO. The angle was not scored, and the height and the barrier are unchecked. Three pairs that were found later, on Y₂O₃ and BaTiO₃, were missed by 0.4 to 0.6 J/m², and leave those figures nearly as they are. Only 16 of the listed crystals were compared, so the rest are unchecked, as are films of Sb, Bi and compounds.", "properties": {"work of adhesion": {"bar": "missed, with an error in a change of 0.73 J/m² where at most 0.45 was allowed, and 73% of signs right where 80% were needed", "least_change_taken_as_resolved": "0.8 J/m²"}}, "failed": {"a work of adhesion's change between two substrates": "an error in a change of 0.68 J/m², against a bar of 0.45 and 0.60 for predicting no change"}}, "known_limit": "The work to part is the strained film's, while the metal's surface energy is the unstrained one. The contact angle, the cap on the work of adhesion and any interface energy therefore mix the two, and may be biased where the strain changes the film's area by over 5%, as it does in this cell. The size of that bias wasn't calculated.", "warnings": ["This face's ending names its highest atoms, or an ionic crystal's highest cation, which needn't make up its whole outer plane.", "PET-MAD has no spin and distorts iron films, so this placing is little better than random. A defect left in the film can lower the work by about 0.25 J/m².", "The pair was screened for reactions by a potential with no spin, which can miss this metal's."], "caution": "Some of these results are doubtful; see the notes after them.", "work_of_adhesion_J_per_m2": 1.76, "work_to_part_J_per_m2": 1.76, "work_to_part_before_sides_relax_J_per_m2": 2.6, "work_to_part_by_PET_MAD_J_per_m2": 1.9, "given_back_as_sides_relax_J_per_m2": {"film": 0.12, "ceramic": 0.72}, "contact_angle_degrees": 112, "metal_surface_energy_J_per_m2": 2.84, "ceramic_surface_energy_mean_of_both_faces_J_per_m2": 1.48, "first_layer_above_highest_ceramic_atom_angstrom": 1.55, "first_layer_to_nearest_ceramic_atom": {"Fe–Ca": {"least_angstrom": 4.28, "mean_angstrom": 4.8, "film_atoms": 12, "film_atoms_near_the_least": 4, "near_means_within_angstrom": 0.35}, "Fe–O": {"least_angstrom": 1.96, "mean_angstrom": 2.64, "film_atoms": 12, "film_atoms_near_the_least": 6, "near_means_within_angstrom": 0.35}, "Fe–Zr": {"least_angstrom": 2.75, "mean_angstrom": 3.05, "film_atoms": 12, "film_atoms_near_the_least": 8, "near_means_within_angstrom": 0.35}}, "in_the_top_angstrom_of_a_cell_of_the_bare_face": "4 O and 2 Zr", "area_angstrom2": 64.1, "film_principal_strains": [-0.0253, -0.0496], "angle_as_laid_between_film_shortest_in_plane_bond_and_face_shortest_repeat_degrees": 54.1, "k_mesh": [5, 2, 1], "electron_barrier_with_HSE06_edges_eV": 2.04, "ceramic_HSE06_gap_on_its_mesh_eV": 5.66, "barrier_range_over_the_middle_atoms_eV": 0.23, "barrier_definition": "The bulk's HSE06 conduction edge, lined up on the electrostatic potential at the slab's middle atoms, less the slab's r²SCAN+rVV10 Fermi level. The range is the span of those atoms' line-ups. That span is between single sites of a thin, relaxed slab, and isn't the mean's error. In 173 test designs the innermost atoms alone moved the mean by at most about 0.25 eV.", "bulk_HSE06_and_r2SCAN_edges_seconds_on_16_CPUs": 69, "crystals": ["CaZrO₃ is indexed in Pnma, with a = 5.755 Å, b = 7.991 Å, c = 5.565 Å, as DFT relaxed it. It started from the Crystallography Open Database's entry 1532747, which PET-MAD relaxed first."], "structure_relaxed_by_PET_MAD": {"cell_angstrom": [[5.565, 0.0, 0.0], [0.0, 11.511, 0.0], [0.0, 0.0, 33.073]], "elements": ["Ca", "Ca", "Ca", "Ca", "O", "O", "O", "O", "O", "O", "O", "O", "Zr", "Zr", "Zr", "Zr", "O", "O", "O", "O", "Ca", "Ca", "Ca", "Ca", "O", "O", "O", "O", "O", "O", "O", "O", "Zr", "Zr", "Zr", "Zr", "O", "O", "O", "O", "Ca", "Ca", "Ca", "Ca", "O", "O", "O", "O", "O", "O", "O", "O", "Zr", "Zr", "Zr", "Zr", "O", "O", "O", "O", "Ca", "Ca", "Ca", "Ca", "O", "O", "O", "O", "O", "O", "O", "O", "Zr", "Zr", "Zr", "Zr", "O", "O", "O", "O", "Fe", "Fe", "Fe", "Fe", "Fe", "Fe", "Fe", "Fe", "Fe", "Fe", "Fe", "Fe", "Fe", "Fe", "Fe", "Fe", "Fe", "Fe", "Fe", "Fe", "Fe", "Fe", "Fe", "Fe", "Fe", "Fe", "Fe", "Fe", "Fe", "Fe", "Fe", "Fe", "Fe", "Fe", "Fe", "Fe", "Fe", "Fe", "Fe", "Fe", "Fe", "Fe", "Fe", "Fe", "Fe", "Fe", "Fe", "Fe"], "positions_angstrom": [[2.917, 0.357, 5.663], [2.917, 6.112, 5.663], [5.43, 3.235, 5.663], [5.43, 8.99, 5.663], [3.323, 2.582, 5.5], [3.323, 8.337, 5.5], [5.023, 5.46, 5.5], [5.023, 11.215, 5.5], [1.742, 4.65, 7.01], [1.742, 10.406, 7.01], [1.04, 1.773, 7.01], [1.04, 7.528, 7.01], [2.763, 2.894, 7.43], [2.763, 8.65, 7.43], [0.019, 0.017, 7.43], [0.019, 5.772, 7.43], [3.821, 1.076, 7.862], [3.821, 6.832, 7.862], [4.525, 3.954, 7.862], [4.525, 9.709, 7.862], [2.85, 5.451, 9.476], [2.85, 11.206, 9.476], [5.496, 2.574, 9.476], [5.496, 8.329, 9.476], [2.183, 3.121, 9.471], [2.183, 8.876, 9.471], [0.599, 0.243, 9.471], [0.599, 5.999, 9.471], [4.468, 4.028, 11.0], [4.468, 9.783, 11.0], [3.879, 1.15, 11.0], [3.879, 6.906, 11.0], [0.003, 11.509, 11.458], [0.003, 5.753, 11.458], [2.779, 2.876, 11.458], [2.779, 8.631, 11.458], [1.096, 1.729, 11.929], [1.096, 7.484, 11.929], [1.687, 4.607, 11.929], [1.687, 10.362, 11.929], [2.719, 0.301, 13.495], [2.712, 6.039, 13.44], [0.065, 3.178, 13.472], [0.066, 8.924, 13.464], [3.379, 2.649, 13.46], [3.377, 8.364, 13.493], [4.975, 5.547, 13.49], [4.977, 11.245, 13.472], [1.704, 4.643, 15.02], [1.708, 10.354, 15.101], [1.09, 1.739, 15.027], [1.085, 7.502, 15.036], [2.793, 2.903, 15.463], [2.793, 8.602, 15.481], [5.554, 0.005, 15.474], [5.574, 5.761, 15.48], [3.849, 1.132, 15.846], [3.91, 6.914, 16.017], [4.516, 4.015, 15.866], [4.463, 9.773, 15.915], [2.874, 5.495, 17.571], [2.801, 11.197, 17.407], [5.528, 2.546, 17.402], [5.505, 8.403, 17.449], [2.188, 3.172, 17.44], [2.21, 8.719, 17.561], [0.574, 0.246, 17.478], [0.608, 6.101, 17.548], [4.485, 4.083, 18.77], [4.328, 9.916, 18.867], [3.886, 1.235, 18.744], [3.988, 6.935, 19.39], [-0.132, 11.598, 19.51], [0.059, 5.537, 19.462], [2.829, 2.834, 19.428], [2.867, 8.719, 19.551], [0.973, 1.938, 19.761], [1.043, 7.512, 20.486], [1.974, 4.761, 19.713], [1.515, 10.34, 19.74], [5.036, 11.968, 22.112], [6.304, 14.043, 21.628], [5.367, 8.427, 21.724], [6.784, 10.323, 21.656], [8.133, 12.158, 21.784], [3.785, 13.971, 21.966], [4.811, 4.418, 21.9], [6.292, 6.25, 21.998], [7.708, 8.123, 22.006], [3.64, 10.035, 22.042], [7.947, 4.59, 21.614], [3.892, 6.57, 21.585], [3.541, 11.714, 23.757], [5.204, 13.679, 23.71], [3.887, 7.993, 23.543], [5.295, 9.892, 23.594], [6.698, 11.673, 23.647], [7.66, 13.652, 23.602], [3.506, 3.994, 23.694], [4.853, 5.893, 23.679], [6.283, 7.8, 23.765], [7.736, 9.678, 23.715], [6.571, 4.183, 23.505], [8.057, 6.079, 23.542], [5.055, 12.289, 25.555], [6.446, 14.208, 25.555], [5.055, 8.452, 25.555], [6.446, 10.371, 25.555], [7.837, 12.289, 25.555], [3.664, 14.208, 25.555], [5.055, 4.615, 25.555], [6.446, 6.534, 25.555], [7.837, 8.452, 25.555], [3.664, 10.371, 25.555], [7.837, 4.615, 25.555], [3.664, 6.534, 25.555], [3.664, 12.289, 27.574], [5.055, 14.208, 27.574], [3.664, 8.452, 27.574], [5.055, 10.371, 27.574], [6.446, 12.289, 27.574], [7.837, 14.208, 27.574], [3.664, 4.615, 27.574], [5.055, 6.534, 27.574], [6.446, 8.452, 27.574], [7.837, 10.371, 27.574], [6.446, 4.615, 27.574], [7.837, 6.534, 27.574]]}, "structure_relaxed_by_DFT": {"cell_angstrom": [[5.565, 0.0, 0.0], [0.0, 11.511, 0.0], [0.0, 0.0, 33.073]], "elements": ["Ca", "Ca", "Ca", "Ca", "O", "O", "O", "O", "O", "O", "O", "O", "Zr", "Zr", "Zr", "Zr", "O", "O", "O", "O", "Ca", "Ca", "Ca", "Ca", "O", "O", "O", "O", "O", "O", "O", "O", "Zr", "Zr", "Zr", "Zr", "O", "O", "O", "O", "Ca", "Ca", "Ca", "Ca", "O", "O", "O", "O", "O", "O", "O", "O", "Zr", "Zr", "Zr", "Zr", "O", "O", "O", "O", "Ca", "Ca", "Ca", "Ca", "O", "O", "O", "O", "O", "O", "O", "O", "Zr", "Zr", "Zr", "Zr", "O", "O", "O", "O", "Fe", "Fe", "Fe", "Fe", "Fe", "Fe", "Fe", "Fe", "Fe", "Fe", "Fe", "Fe", "Fe", "Fe", "Fe", "Fe", "Fe", "Fe", "Fe", "Fe", "Fe", "Fe", "Fe", "Fe", "Fe", "Fe", "Fe", "Fe", "Fe", "Fe", "Fe", "Fe", "Fe", "Fe", "Fe", "Fe", "Fe", "Fe", "Fe", "Fe", "Fe", "Fe", "Fe", "Fe", "Fe", "Fe", "Fe", "Fe"], "positions_angstrom": [[2.917, 0.357, 5.663], [2.917, 6.112, 5.663], [5.43, 3.235, 5.663], [5.43, 8.99, 5.663], [3.323, 2.582, 5.5], [3.323, 8.337, 5.5], [5.023, 5.46, 5.5], [5.023, 11.215, 5.5], [1.742, 4.65, 7.01], [1.742, 10.406, 7.01], [1.04, 1.773, 7.01], [1.04, 7.528, 7.01], [2.763, 2.894, 7.43], [2.763, 8.65, 7.43], [0.019, 0.017, 7.43], [0.019, 5.772, 7.43], [3.821, 1.076, 7.862], [3.821, 6.832, 7.862], [4.525, 3.954, 7.862], [4.525, 9.709, 7.862], [2.85, 5.451, 9.476], [2.85, 11.206, 9.476], [5.496, 2.574, 9.476], [5.496, 8.329, 9.476], [2.183, 3.121, 9.471], [2.183, 8.876, 9.471], [0.599, 0.243, 9.471], [0.599, 5.999, 9.471], [4.468, 4.028, 11.0], [4.468, 9.783, 11.0], [3.879, 1.15, 11.0], [3.879, 6.906, 11.0], [0.003, 11.509, 11.458], [0.003, 5.753, 11.458], [2.779, 2.876, 11.458], [2.779, 8.631, 11.458], [1.096, 1.729, 11.929], [1.096, 7.484, 11.929], [1.687, 4.607, 11.929], [1.687, 10.362, 11.929], [2.713, 0.304, 13.482], [2.702, 6.053, 13.429], [0.08, 3.184, 13.47], [0.071, 8.937, 13.438], [3.384, 2.654, 13.463], [3.388, 8.386, 13.475], [4.961, 5.532, 13.478], [4.964, 11.258, 13.466], [1.688, 4.624, 14.976], [1.672, 10.351, 15.031], [1.081, 1.748, 15.053], [1.104, 7.476, 14.95], [2.798, 2.911, 15.449], [2.763, 8.611, 15.443], [5.543, 0.002, 15.463], [5.582, 5.774, 15.451], [3.843, 1.14, 15.836], [3.919, 6.94, 15.971], [4.501, 4.038, 15.899], [4.405, 9.804, 15.928], [2.92, 5.487, 17.52], [2.808, 11.204, 17.385], [5.55, 2.552, 17.418], [5.396, 8.402, 17.462], [2.185, 3.204, 17.434], [2.097, 8.786, 17.495], [0.571, 0.184, 17.468], [0.689, 6.095, 17.494], [4.499, 4.123, 18.83], [4.218, 9.94, 18.91], [3.916, 1.264, 18.701], [4.044, 7.042, 18.98], [-0.136, 11.562, 19.474], [0.071, 5.658, 19.386], [2.855, 2.831, 19.364], [2.769, 8.619, 19.42], [1.024, 1.86, 19.691], [1.117, 7.453, 20.405], [1.901, 4.721, 19.805], [1.456, 10.291, 19.884], [5.017, 11.904, 22.172], [6.382, 13.752, 21.605], [5.085, 8.06, 21.87], [6.497, 10.025, 21.788], [7.906, 11.909, 21.94], [3.645, 13.846, 22.082], [5.044, 4.209, 22.063], [6.437, 6.155, 22.037], [7.876, 8.044, 22.074], [3.718, 9.958, 22.042], [7.776, 4.26, 21.774], [3.685, 6.128, 21.993], [3.664, 11.918, 24.094], [5.093, 13.838, 24.034], [3.705, 8.077, 24.04], [5.099, 9.99, 24.044], [6.487, 11.907, 24.048], [7.819, 13.837, 24.01], [3.656, 4.233, 24.039], [5.071, 6.152, 24.073], [6.465, 8.077, 24.046], [7.858, 9.988, 24.032], [6.469, 4.243, 24.027], [7.858, 6.155, 24.06], [5.074, 11.924, 26.112], [6.465, 13.843, 26.112], [5.074, 8.088, 26.112], [6.465, 10.006, 26.112], [7.856, 11.924, 26.112], [3.683, 13.843, 26.112], [5.074, 4.251, 26.112], [6.465, 6.169, 26.112], [7.856, 8.088, 26.112], [3.683, 10.006, 26.112], [7.856, 4.251, 26.112], [3.683, 6.169, 26.112], [3.683, 11.924, 28.131], [5.074, 13.843, 28.131], [3.683, 8.088, 28.131], [5.074, 10.006, 28.131], [6.465, 11.924, 28.131], [7.856, 13.843, 28.131], [3.683, 4.251, 28.131], [5.074, 6.169, 28.131], [6.465, 8.088, 28.131], [7.856, 10.006, 28.131], [6.465, 4.251, 28.131], [7.856, 6.169, 28.131]]}, "notes_on_the_results": {"warnings": ["The ceramic's top, from which the height is taken, is at its highest O, and 0.57 Å above the bare face's. Of the atoms in its outer 1 Å, 1 of 8 O has risen by 0.57 Å, 1 of 4 Zr has risen by 0.11 Å and 4 of 8 O have sunk by 0.11 to 0.31 Å. The rest have kept their heights within 0.1 Å."]}, "run_times": ["search of a film's placings with PET-MAD (128 atoms): 173 s on 16 vCPUs (AMD EPYC).", "r²SCAN+rVV10 relaxation of a slab (128 atoms): 1,432 s on 60 vCPUs (AMD EPYC).", "r²SCAN+rVV10 relaxation of a slab, 5 runs (48 to 80 atoms): 60 to 504 s each on 16 vCPUs (AMD EPYC, Intel Xeon).", "r²SCAN+rVV10 levels of a slab (128 atoms): 114 s on 60 vCPUs (AMD EPYC)."]}